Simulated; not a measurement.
{"formula": "Ni2RuRh", "space_group": "Cm", "property": "relaxed structure and formation energy", "method": {"name": "r²SCAN", "program": "dft", "known_error": "On magnetic metals in our tests, it missed measured formation enthalpies by 0.08 eV per atom and volumes by 2% on average. Its competing phases and elements may have used any of our builds. Put on one zero, their energies agreed within 0.13 meV per atom in nine of ten, but about one magnetic run in fifty ended in another state."}, "notes": ["A learned potential took the relaxation's first steps, and DFT finished it. No distortion of lower symmetry was looked for, except any that an order of spins or orbitals brings, so the crystal may be unstable against one.", "The hull is built from a list of measured and predicted phases of these elements, in the same method. Most of those were relaxed by a learned potential and then loosely by DFT, which in a few left the potential's cell as it was.", "In our tests the cohesive energies of 22 transition metals missed by 0.4 eV per atom on average, and a compound carries its elements' errors in proportion.", "The states at the Fermi level are averaged over about 0.1 eV.", "A label such as Ni1 counts that element's sites, in the structure's order.", "The formation energy is relative to ferromagnetic fcc Ni, hcp Ru and fcc Rh.", "Our list of phases has no other structure of this formula, so none was compared."], "caution": "Some of these results are doubtful; see the notes after them.", "structure": {"cell": {"a": 8.586, "b": 2.617, "c": 4.387, "beta": 100.52}, "sites": [["Ni", "2a", 0, 0, 0], ["Ni", "2a", 0.2542, 0, 0.769], ["Ru", "2a", 0.5047, 0, 0.5115], ["Rh", "2a", 0.7525, 0, 0.266]], "relaxed_in": "r²SCAN", "before_relaxation": {"source": "a calculated one from the Alexandria database", "space_group": "Cm", "cell": {"a": 8.689, "b": 2.649, "c": 4.44, "beta": 100.66}, "sites": [["Ni", "2a", 0, 0, 0], ["Ni", "2a", 0.2542, 0, 0.7674], ["Ru", "2a", 0.5046, 0, 0.5117], ["Rh", "2a", 0.7522, 0, 0.2647]]}}, "values": {"formation_energy_eV_per_atom": 0.09, "energy_above_hull_meV_per_atom": 94, "cohesive_energy_eV_per_atom": 5.17, "band_gap_eV": 0.0, "states_at_fermi_level_per_eV_per_atom": 1.02, "unenhanced_sommerfeld_coefficient_mJ_per_K2_per_mol_of_atoms": 2.41, "density_g_per_cm3": 11.01, "volume_Å3_per_atom": 12.11, "magnetic_order": "antiferromagnetic", "kind_of_order_is_decided_in_this_method": false, "net_moment_μB_per_formula_unit": 0.0, "dimensions_of_bonding": 3, "is_polar": true, "nearest_neighbours_Å": {"Ni–Ru": 2.52, "Ni–Ni": 2.53, "Ni–Rh": 2.55}, "neighbours": {"Ni1": "4 Ru (2 at 2.52 and 2 at 2.59 Å), 5 Ni (2 at 2.53, 1 at 2.57 and 2 at 2.62 Å) and 3 Rh (1 at 2.60 and 2 at 2.62 Å) [cuboctahedron]", "Ni2": "5 Ni (2 at 2.53, 1 at 2.57 and 2 at 2.62 Å), 4 Rh (2 at 2.55 and 2 at 2.56 Å) and 3 Ru (2 at 2.59 and 1 at 2.61 Å) [cuboctahedron]", "Ru": "7 Ni (2 at 2.52, 4 at 2.59 and 1 at 2.61 Å), 3 Rh (1 at 2.55 and 2 at 2.59 Å) and 2 Ru at 2.62 Å [cuboctahedron]", "Rh": "7 Ni at 2.55 to 2.62 Å, 3 Ru (1 at 2.55 and 2 at 2.59 Å) and 2 Rh at 2.62 Å [cuboctahedron]"}, "lowest_mixture_of_other_formulas": [{"formula": "Ni4Rh", "space_group": "I4/m", "share_of_atoms": 0.625, "formation_energy_eV_per_atom": -0.002, "structure_is_from": "Alexandria"}, {"formula": "Ru2Rh", "space_group": "Cmcm", "share_of_atoms": 0.375, "formation_energy_eV_per_atom": -0.008, "structure_is_from": "Alexandria"}], "energy_above_that_mixture_meV_per_atom": 94}, "notes_on_the_results": {"notes": ["The magnetic order is undecided, since the lowest states are too close to rank with confidence. Only some starts reach its moments, and DFT often gives such a metal moments that the real one lacks, so this one's may not be real."]}, "run_times": {"relaxation_and_ground_state": ["The learned potential PET-OMat, first guess at the structure, which DFT may not use (4 atoms): 10 s on 4 vCPUs (Intel Xeon).", "r²SCAN single point, 14 runs (4 atoms): from 12 s (192 k-points, spin-polarised) to 45 s (972 k-points, spin-polarised, light settings) on 4 vCPUs, summing to 8.0 min.", "r²SCAN single point, 7 runs (8 atoms, spin-polarised): from 17 s to 49 s (both of those: 512 k-points, light settings) on 16 vCPUs, summing to 3.7 min.", "r²SCAN relaxation, 3 runs: from 6 s (4 atoms, 900 k-points, 5 steps) to 57 s (4 atoms, 4,500 k-points, 5 steps) on 16 vCPUs, summing to 1.8 min.", "r²SCAN single point with band energies, 2 runs (8 atoms, 2,250 k-points, bands at 308 k-points, spin-polarised): 44 s to 2.0 min each on 16 vCPUs.", "Together these used 2.7 vCPU-hours."]}}